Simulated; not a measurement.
{"fragment": "CHCHC", "formula": "C3H2", "face": "tetragonal WSi₂(112)", "about": "Part of a network of reactions for the thermal atomic layer deposition of WSi2 on itself. The slab was cut from the crystal at rev-vdW-DF2's lattice (a = 3.226, c = 7.858 Å), and is 8.4 Å thick, with its lowest 57% of atoms held and Si outermost. In rev-vdW-DF2 it had the lowest surface energy of 19 endings of 9 low-index faces that aren't polar, each in its smallest cell, at chemical potentials midway between those of the film's equilibria with its two neighbouring solids. In rev-vdW-DF2's tests of this slab with Cl, CO and an adatom, a finer k-mesh than the energies' moved an energy of adsorption by up to 0.005 eV (0.3%), a wider cell (where the site was the same) by 0.04 eV (2.4%), and more held layers by 0.09 eV (5.5%), where the percentages are of those energies' mean size. Its outer atoms shift off their symmetric places, in patterns that lie within 0.02 eV a cell of one another. The film is taken to be this form of the crystal, though it may grow in another, or be amorphous.", "method": "Plane-wave PAW DFT. rev-vdW-DF2 made the structures and vibrations, from starts that learned potentials proposed, and r²SCAN+rVV10, optB88-vdW and RPBE are single points on those structures. optB88-vdW is close kin to rev-vdW-DF2, so their agreement shows little, and RPBE has no dispersion, so it binds large fragments too weakly. A star marks what is adsorbed. Each fragment is alone in its cell on a clean face, where a film that grows is crowded and rough. Energies are electronic, with no zero-point energy unless they say so. The slab is W24Si60, with its lowest 48 atoms held, in a cell of 1.24 nm² by 25 Å, with a dipole correction. Its k-mesh is 2×2 shifted for structures and 3×3 for energies, which are extrapolated from a Gaussian smearing of 0.2 eV. Each energy had a search for lower electronic states. rev-vdW-DF2's also tested for a magnet, and the other methods have spin only where it found one. Free molecules and solids were relaxed in rev-vdW-DF2 too, in cells and meshes of their own, and each method has one cutoff for them and the slab. Atoms count as bonded within 1.22 times the sum of their covalent radii plus 0.1 Å, and hollows of different stacking aren't told apart. Wavenumbers are with the slab held still, so by the reduced mass the stretch of a bond to one of its atoms is too low, by up to about half where that atom is much the lighter.", "search": "The learned potential PET-MAD relaxed 112 starts, which were made by docking it at random sites. It then tried 64 changes to the lowest. Another learned potential relaxed 144 more starts. DFT relaxed 2 of the proposed structures.", "known_errors": ["Against 9 binding energies of H, O and small molecules on Ru, Rh and Ir, derived from measurements, the mean absolute error was 0.33 eV (29% of the mean size) in rev-vdW-DF2, 0.49 (43%) in r²SCAN+rVV10, 0.33 (29%) in optB88-vdW and 0.29 (25%) in RPBE. In rev-vdW-DF2, all of them were too strong. RPBE's error is mostly that of NH₃ and two alkanes, which it binds too weakly or not at all. In rev-vdW-DF2, 7 differences between them of over 0.2 eV (0.61 on average) were 25% off, and 100% had the right sign. So rev-vdW-DF2 missed our pass mark (0.2 eV and 25%, with differences under 50% off and 85% right in sign). Trends between faces are barely tested. No measured case had a halogen, a precursor or a large ligand, or was on Mo or a compound.", "A random 75 early fragments were searched again, about three times as hard and from another seed. In rev-vdW-DF2 that found a state over 0.1 eV lower (3% of a mean formation energy) in 6 of them, by at most 0.8 eV. The larger ones among them had had about 50 to 65 starts on PET-MAD, where later ones have 112."], "first_starts_that_became_something_else_on_PET-MAD": {"cyclo[CCHCH]*": 10}, "formation_energy_eV": {"reaction": "3 CH4(g) → CHCHC* + 5 H2(g)", "rev-vdW-DF2": 3.09, "r²SCAN+rVV10": 3.47, "optB88-vdW": 3.04, "RPBE": 3.93, "range": "0.89 eV, 26% of their mean size (0.43 eV without RPBE)", "signs": "agree"}, "in_rev-vdW-DF2": {"bonded": "C to 2 Si and 1 W; C to 1 Si", "bonds_to_the_slab_Å": {"C1–Si(s)": [1.89, 1.9], "C1–W(s)": [2.23], "C4–Si(s)": [1.88]}, "own_bonds_Å": {"C1–C2": 1.48, "C2–H3": 1.1, "C2–C4": 1.36, "C4–H5": 1.09}, "bader_charge_e": -2.23, "bader_charges_e": {"C1": -1.58, "C2": 0.0, "H3": 0.03, "C4": -0.72, "H5": 0.04}, "work_function_eV": {"clean": 4.63, "with_it": 4.42}, "d_band_centre_of_the_bonded_atoms_when_clean_eV": -0.31, "largest_move_of_a_slab_atom_Å": 0.56, "poses_and_their_eV_above_it_on_the_structures_mesh": [["C to 2 Si and 1 W; C to 1 Si", 0.0], ["C to 2 Si and 1 W; C to 1 W; C to 1 Si and 1 W", 0.48]], "structure_Å": "C1 0.00 0.00 0.59; C2 -0.67 -0.53 1.80; H3 -0.56 0.05 2.73; C4 -1.43 -1.66 1.81; H5 -1.93 -1.97 2.73; W(s) 0.05 -1.21 -1.28; Si(s) -0.91 1.28 -0.46; Si(s) 1.83 0.26 0.13; Si(s) -1.67 -2.44 0.12"}, "run_times": ["a search for a fragment's poses with the learned potential PET-MAD (89 atoms): 408 s on 16 vCPUs (AMD EPYC).", "relaxations with a learned potential, and not DFT (89 atoms): 20 s on one shared H100.", "rev-vdW-DF2 relaxation of a slab, 3 runs (84 to 89 atoms): 26 to 116 s each on 16 vCPUs (AMD EPYC, Intel Xeon).", "rev-vdW-DF2 single point on a slab, with a search for lower electronic states, 3 runs (84 to 89 atoms): 16 to 188 s each on 16 vCPUs (AMD EPYC).", "r²SCAN+rVV10 single point on a slab, with a search for lower electronic states, 2 runs (84 to 89 atoms): 82 to 269 s each on 16 vCPUs (AMD EPYC, Intel Xeon).", "optB88-vdW single point on a slab, with a search for lower electronic states, 2 runs (84 to 89 atoms): 29 to 66 s each on 16 vCPUs (AMD EPYC, Intel Xeon).", "RPBE single point on a slab, with a search for lower electronic states, 2 runs (84 to 89 atoms): 19 to 57 s each on 16 vCPUs (AMD EPYC, Intel Xeon).", "rev-vdW-DF2 force constants of an adsorbate by finite differences in the DFT code (89 atoms): 392 s on 16 vCPUs (AMD EPYC)."]}